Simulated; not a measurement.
{"formula": "BaLaCuSi3", "space_group": "Fmmm", "property": "plasma frequency and Fermi velocity", "method": {"name": "r²SCAN", "program": "The DFT code and BoltzTraP2 26.3.1", "known_error": "In our tests on 28 metals, its plasma frequencies missed the measured ones by 13% in the median and were mostly too high, most of all in the magnets Fe and FeSn, at 1.7 and 2.6 times the measured."}, "notes": ["BoltzTraP2 interpolated the bands from 381 irreducible k-points. The sums over the Fermi surface are at 300 K, without spin–orbit coupling. The plasma frequency is Drude's, unscreened. All electrons are taken to have one mean free path λ, which isn't calculated. Correlations that make electrons heavier are left out."], "structure": {"cell": {"a": 8.187, "b": 9.371, "c": 14.485}, "sites": [["Ba", "8f", 0.25, 0.25, 0.25], ["La", "8h", 0, 0.2392, 0], ["Cu", "8i", 0, 0, 0.3346], ["Si", "8i", 0, 0, 0.1623], ["Si", "16n", 0.2444, 0, 0.4188]], "relaxed_in": "r²SCAN", "starting_structure": "a calculated one from the Open Quantum Materials Database"}, "values": {"plasma_frequency_eV": 2.58, "rms_fermi_velocity_1e5_m_per_s": 3.4, "resistivity_times_mean_free_path_1e-16_ohm_m2": 27.2, "lowest_plasma_frequency_eV": 1.95, "highest_plasma_frequency_eV": 2.91, "resistivity_times_mean_free_path_along_best_axis_1e-16_ohm_m2": 21.2, "resistivity_times_mean_free_path_along_worst_axis_1e-16_ohm_m2": 43.8}, "ground_state": {"method": "r²SCAN", "program": "dft", "energy_above_hull_meV_per_atom": 43, "magnetic_order": "none"}, "notes_on_the_results": {"notes": ["The plasma frequency is 2.91 eV along a, 2.75 along c and 1.95 along b, with a root mean square of 2.58. On their own k-mesh, these sums have 0.51 states per eV and atom at the Fermi level.", "The resistivity times λ is 21.2 × 10⁻¹⁶ Ω m² along a, 24.9 along c and 43.8 along b, with a harmonic mean of 27.2."]}, "run_times": {"this_property": ["r²SCAN single point with band energies, 5 runs (12 atoms, 189 k-points): from 9 s (bands at 62 k-points) to 29 s (bands at 320 k-points) on 16 vCPUs (AMD EPYC), summing to 98 s.", "BoltzTraP2, band interpolation and Boltzmann transport, 3 runs (12 atoms, 4 bands): from 2 s (62 irreducible k-points) to 3 s (381 irreducible k-points) on 4 vCPUs (AMD EPYC), summing to 8 s.", "Together these used 27 vCPU-minutes."]}}